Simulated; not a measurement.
{"formula": "Ho6MnTe2", "space_group": "P-62m", "property": "Raman spectrum", "method": {"name": "harmonic modes at Γ, from force constants by displacements in r²SCAN+rVV10", "program": "Our DFT code, with our own scripts for the modes and their symmetries", "known_error": "In our tests on 8 metals, half of 23 measured Raman lines were met within 2.1%, but three were 13 to 15% off."}, "notes": ["Only a few kinds of bond are examined in naming a mode's motion, so it may also stretch others.", "The lines' areas aren't calculated.", "Scattering by magnons is left out.", "The k-points can move a metal's low modes far: in our tests a denser mesh raised one by half in one metal, and made a large imaginary one real in another.", "Our tests of these vibrations against measurement had no crystal with a partly filled 4f shell in the core.", "The values leave out spin–orbit coupling.", "The remaining notes are on the crystal's structure and ground state.", "Ho is calculated as trivalent, with its 4f electrons held in the core, so their moment and levels are left out. Its PAW file is pslibrary's, regenerated with an added f projector that was set by agreement with VASP.", "The ground state's values with spin–orbit coupling are our DFT code's without it, plus the changes that VASP finds in r²SCAN, since our DFT code can't add it with our PAW files that hold 4f electrons in the core.", "r²SCAN+rVV10 can give a metal moments that are too large, or that the real one lacks, and can choose the wrong order."], "caution": "Some of these results are doubtful; see the notes after them.", "structure": {"cell": {"a": 8.173, "c": 4.1}, "sites": [["Ho", "3f", 0.3966, 0, 0], ["Ho", "3g", 0.7599, 0, 0.5], ["Mn", "1a", 0, 0, 0], ["Te", "2d", "1/3", "2/3", 0.5]], "relaxed_in": "r²SCAN+rVV10", "starting_structure": "a calculated one from the Materials Project"}, "values": {"lines_allowed_by_symmetry": 10, "strongest_line_cm-1": null, "strongest_line_percent_of_area": null, "strongest_line_efficiency_1e-9_per_cm_per_sr": null, "total_efficiency_1e-9_per_cm_per_sr": null, "lines": [{"frequency_cm-1": 73, "symmetry": "E′", "kinetic_energy_and_motion": "Ho 59%, Te 32%"}, {"frequency_cm-1": 77, "symmetry": "E′", "kinetic_energy_and_motion": "Ho 91%"}, {"frequency_cm-1": 87, "symmetry": "A1′", "kinetic_energy_and_motion": "Ho 100%"}, {"frequency_cm-1": 91, "symmetry": "E″", "kinetic_energy_and_motion": "Ho 100%"}, {"frequency_cm-1": 95, "symmetry": "E″", "kinetic_energy_and_motion": "Ho 100%"}, {"frequency_cm-1": 108, "symmetry": "E′", "kinetic_energy_and_motion": "Ho 81%, Te 16%"}, {"frequency_cm-1": 123, "symmetry": "A1′", "kinetic_energy_and_motion": "Ho 100%"}, {"frequency_cm-1": 127, "symmetry": "E′", "kinetic_energy_and_motion": "Te 57%, Ho 28%; stretches Ho–Te"}, {"frequency_cm-1": 133, "symmetry": "E′", "kinetic_energy_and_motion": "Te 64%, Ho 36%; stretches Ho–Te"}, {"frequency_cm-1": 157, "symmetry": "E′", "kinetic_energy_and_motion": "Mn 66%, Ho 29%"}], "optical_modes_by_where_symmetry_allows_them": {"Raman": "2A1′ + 2E″", "infrared": "3A2″", "Raman and infrared": "6E′", "neither Raman nor infrared": "A1″ + 2A2′"}}, "ground_state": {"method": "r²SCAN+rVV10", "program": "our DFT code", "energy_above_hull_meV_per_atom": 0, "magnetic_order_without_4f_moments": "ferrimagnetic"}, "notes_on_the_results": {"notes": ["In r²SCAN+rVV10 the crystal has no gap, so any laser would be in resonance.", "A separate calculation of its harmonic spectrum, by frozen waves, found no imaginary mode at its own wavevectors."]}, "run_times": {"this_property": ["Our DFT code, r²SCAN+rVV10 finite-difference Γ-point phonons with their ground state (9 atoms, 432 k-points, spin-polarised): 6.2 min on 16 vCPUs (AMD EPYC)."]}}